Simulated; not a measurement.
{"material": "amorphous SiO₂/largely crystalline HfO₂ with an oxide layer of 75% Nb and 25% Ca", "family": "dipole layers between amorphous silica and largely crystalline hafnia", "design": {"dopant": "Ca", "codopant": "Nb", "share": 75}, "added_cations_1e14_per_cm2": {"Ca": 1.81, "Nb": 5.44}, "method": "Learned potentials made this structure. NEP89 quenched the two films, and PET-MAD relaxed them, and then, with every mass set to 25 u, melted the middle of the stack at 5000 K, held it at 3200 K for 4.5 ps, cooled it to 1400 K in 9 ps and then to 100 K, and relaxed it. r²SCAN at 500 eV (PAW, Γ point, dipole correction) then relaxed it for up to 12 steps, towards 0.12 eV/Å. Atoms tagged 0 stayed where the potentials put them, and those tagged 2 moved as one body. The undoped stacks' and crystalline oxides' values were calculated beforehand in the DFT code, with the same PAW files. A threshold shift is the vacuum step of a blank, which is the same stack with a layer of HfO₂, less this stack's.", "check_against_measurements": "This method missed its check: for six elements, differences between mean shifts were 0.32 V off, where 0.25 was allowed and predicting no change gives 0.44. That supports a large change's direction, and not its size. The other quantities are unchecked. No measured shift was compared for Ca. No measured shift was compared for Nb.", "limits": "There is no silicon channel, gate metal or fixed charge, and the layer was put at the interface by hand. The potentials have no explicit long-range electrostatics. PET-MAD's energies favour large dipoles more than r²SCAN's do, so it probably exaggerates differences between layers. The slab's free faces can set its gap. The melt's height is fixed by an assumed volume for each oxide, which the added thickness mostly repeats.", "note": "This is one small glass. Its step scatters from glass to glass by 0.6 to 1.2 V, depending on the layer, so only the mean of many is a prediction. A state's shares are as the DFT code divides it among the atoms, and another division would give other shares.", "zero_of_the_shifts": "The blank only adds HfO₂ to HfO₂, which should shift nothing, yet its vacuum step lies 0.26 ± 0.05 V from that of the stack with no layer, for an unknown cause. So the zero of these shifts is unsure by about that much, and those from the blank were mostly more negative than the measured ones.", "threshold_shift_of_all_cells_V": {"mean": -0.289, "standard_error": 0.073, "cells": 126, "mean_from_the_stack_with_no_layer": -0.029}, "r2SCAN": {"vacuum_step_hafnia_less_silica_eV": -2.023, "slab_gap_eV": 2.66, "highest_filled_state_shares": {"Si": 0.04, "O": 0.94, "Hf": 0.0, "Nb": 0.0, "Ca": 0.02}, "lowest_empty_state_shares": {"Si": 0.0, "O": 0.3, "Hf": 0.06, "Nb": 0.64, "Ca": 0.0}, "threshold_shift_V": -0.282, "largest_force_left_eV_per_angstrom": 0.05, "dopants": {"Ca": {"effective_coordination_number": 4.23, "oxygen_bond_angstrom": 2.319, "share_of_its_oxygens_on_Si": 0.56, "share_of_its_oxygens_on_Hf": 0.44}, "Nb": {"effective_coordination_number": 5.59, "oxygen_bond_angstrom": 1.98, "share_of_its_oxygens_on_Si": 0.28, "share_of_its_oxygens_on_Hf": 0.69}}, "Si_O_Si_bridges": 39, "oxygens_on_one_Si": 18, "O_O_bonds": 0}, "structure_from_the_learned_potentials": {"cell_angstrom": [10.5, 10.5, 30.0], "elements": "Si O Si Si Si O O Si O O Si O O O O O Si O Si O O O O Si O Si Si O O O O Si O O O Si Si Si O O O Si Si Si Si O Si O O O O O O Si O O Si O O O O O O O O O Si O O Si O O Hf Hf O O O O Hf O Hf O O O O O O O Hf O O O O Hf Hf O O O Hf Hf O O Hf Hf O O O Hf O O O O O O O Hf Hf O Hf O O O O O O O O Hf O Hf O Hf Hf O O Hf O Hf O Hf O Hf Hf O O Nb O Nb O O O Nb O Nb O O Ca O O O Nb O O Nb O Ca O O O", "tags": "0001010000011000011101010110001101000011101101101010110000110100111010112122212111221112112122221221222122112211222122111122111212112112212211111111111111111111111111111", "positions_angstrom": [[4.517, 4.554, 6.46], [3.075, 4.313, 7.154], [4.161, 9.939, 6.478], [5.951, 4.672, 10.835], [8.043, 7.101, 6.543], [4.365, 0.676, 10.469], [4.951, 3.144, 5.804], [3.866, 0.668, 8.958], [1.1, 3.578, 8.821], [8.564, 9.489, 8.909], [5.426, 1.963, 6.821], [8.287, 0.115, 11.362], [1.699, 1.552, 14.454], [9.339, 2.092, 8.549], [1.422, 2.11, 6.713], [8.844, 5.83, 5.947], [1.598, 0.598, 7.294], [1.166, 8.213, 15.672], [3.926, 0.943, 11.979], [6.631, 8.682, 10.688], [9.036, 8.365, 6.605], [3.357, 4.398, 13.443], [6.899, 2.22, 7.387], [10.42, 4.161, 15.301], [2.257, 0.732, 8.772], [1.099, 8.043, 14.03], [8.103, 9.222, 10.483], [7.51, 6.721, 8.041], [4.508, 1.939, 8.175], [8.569, 0.456, 6.652], [8.271, 0.042, 14.133], [8.941, 7.342, 12.618], [5.689, 4.797, 7.567], [6.826, 7.55, 16.52], [2.621, 10.382, 6.258], [6.006, 6.187, 8.34], [9.541, 4.578, 6.662], [8.461, 1.982, 7.168], [2.362, 7.042, 13.806], [10.294, 7.272, 13.497], [9.159, 8.166, 11.238], [9.264, 9.726, 7.442], [4.438, 3.834, 12.434], [2.18, 9.383, 16.174], [1.624, 3.633, 7.268], [1.053, 9.518, 13.349], [1.218, 0.641, 13.201], [5.227, 0.574, 6.006], [5.816, 6.008, 9.938], [0.638, 4.596, 6.403], [8.534, 5.792, 12.272], [5.017, 7.252, 7.619], [9.254, 10.405, 18.752], [4.557, 10.126, 14.48], [9.304, 4.631, 8.296], [4.519, 5.859, 5.47], [5.155, 7.275, 5.992], [0.322, 10.137, 7.486], [5.738, 4.918, 12.489], [4.558, 10.216, 12.842], [6.736, 7.377, 5.608], [1.28, 0.16, 16.644], [4.384, 8.617, 5.571], [4.37, 9.854, 8.117], [7.724, 7.927, 13.526], [10.262, 1.149, 12.738], [8.67, 0.819, 12.754], [8.979, 3.137, 6.146], [3.054, 9.756, 14.854], [10.008, 3.449, 9.181], [2.316, 0.927, 12.036], [9.979, 3.552, 10.796], [3.611, 2.867, 23.01], [1.884, 6.358, 20.411], [8.854, 1.456, 22.525], [3.613, 1.495, 24.485], [1.863, 3.985, 22.708], [5.353, 4.95, 18.793], [0.112, 2.871, 23.006], [9.093, 5.004, 18.707], [5.478, 1.091, 20.448], [0.07, 5.272, 20.72], [5.359, 1.457, 22.524], [3.608, 6.755, 24.456], [1.363, 2.323, 18.681], [0.008, 7.866, 20.909], [7.105, 7.68, 20.854], [1.866, 9.242, 22.696], [5.429, 6.437, 20.396], [7.13, 2.586, 20.802], [7.111, 4.316, 24.529], [7.18, 5.228, 20.396], [3.608, 4.313, 24.53], [0.114, 8.125, 22.976], [5.359, 5.463, 24.094], [8.86, 3.982, 22.714], [10.244, 2.806, 16.242], [3.617, 9.551, 24.514], [8.864, 0.201, 24.102], [1.73, 2.09, 16.343], [5.359, 3.983, 22.718], [0.113, 4.316, 24.523], [7.114, 8.122, 22.981], [3.599, 3.89, 18.832], [0.11, 6.755, 24.448], [5.357, 6.71, 22.502], [3.248, 2.651, 20.626], [7.168, 3.763, 18.937], [5.368, 9.24, 22.699], [1.863, 6.715, 22.498], [8.951, 2.551, 18.95], [0.198, 0.135, 20.818], [7.108, 1.497, 24.486], [0.115, 9.553, 24.514], [0.113, 1.496, 24.476], [8.786, 6.519, 20.409], [3.615, 8.123, 22.978], [7.108, 6.756, 24.457], [8.79, 1.063, 20.404], [7.1, 0.046, 20.501], [4.485, 3.899, 10.773], [3.304, 8.88, 17.172], [8.855, 6.712, 22.499], [7.118, 9.552, 24.52], [4.577, 2.244, 12.687], [3.703, 7.828, 20.847], [3.617, 0.126, 20.67], [1.863, 5.463, 24.087], [0.199, 2.655, 20.881], [7.108, 2.869, 23.011], [9.051, 8.425, 16.027], [0.159, 9.123, 19.333], [8.861, 5.463, 24.089], [1.66, 4.814, 18.868], [3.605, 5.304, 20.444], [5.366, 0.201, 24.103], [1.867, 1.459, 22.523], [3.059, 5.58, 14.966], [8.863, 9.24, 22.697], [1.866, 0.201, 24.1], [1.884, 10.273, 19.068], [3.591, 9.031, 19.144], [8.64, 6.646, 17.023], [1.813, 7.772, 19.033], [3.619, 2.376, 17.144], [0.058, 3.849, 19.361], [5.054, 0.051, 18.537], [8.778, 3.916, 12.166], [7.085, 5.221, 17.201], [3.64, 5.237, 17.059], [9.896, 3.973, 13.768], [5.452, 1.3, 17.137], [6.92, 2.444, 17.142], [5.415, 6.222, 17.08], [9.766, 5.49, 15.912], [7.974, 2.312, 12.804], [8.857, 1.14, 16.933], [5.056, 7.456, 18.628], [5.343, 2.52, 18.989], [6.945, 10.412, 16.535], [7.502, 9.091, 15.276], [9.253, 7.583, 18.706], [5.606, 8.927, 14.634], [1.888, 1.195, 20.369], [1.563, 4.232, 15.502], [5.698, 7.907, 12.442], [4.921, 6.264, 15.242], [7.357, 3.931, 10.718], [4.922, 0.962, 15.311]]}, "structure_after_r2SCAN": {"cell_angstrom": [10.5, 10.5, 30.0], "elements": "Si O Si Si Si O O Si O O Si O O O O O Si O Si O O O O Si O Si Si O O O O Si O O O Si Si Si O O O Si Si Si Si O Si O O O O O O Si O O Si O O O O O O O O O Si O O Si O O Hf Hf O O O O Hf O Hf O O O O O O O Hf O O O O Hf Hf O O O Hf Hf O O Hf Hf O O O Hf O O O O O O O Hf Hf O Hf O O O O O O O O Hf O Hf O Hf Hf O O Hf O Hf O Hf O Hf Hf O O Nb O Nb O O O Nb O Nb O O Ca O O O Nb O O Nb O Ca O O O", "tags": "0001010000011000011101010110001101000011101101101010110000110100111010112122212111221112112122221221222122112211222122111122111212112112212211111111111111111111111111111", "positions_angstrom": [[4.517, 4.554, 6.46], [3.075, 4.313, 7.154], [4.161, 9.939, 6.478], [5.818, 4.53, 10.736], [8.043, 7.101, 6.543], [4.335, 0.675, 10.465], [4.951, 3.144, 5.804], [3.866, 0.668, 8.958], [1.1, 3.578, 8.821], [8.564, 9.489, 8.909], [5.426, 1.963, 6.821], [8.045, -0.028, 11.361], [1.506, 1.393, 14.294], [9.339, 2.092, 8.549], [1.422, 2.11, 6.713], [8.844, 5.83, 5.947], [1.598, 0.598, 7.294], [0.87, 8.08, 15.521], [3.72, 0.861, 11.918], [6.488, 8.58, 10.471], [9.036, 8.365, 6.605], [3.117, 4.397, 13.202], [6.899, 2.22, 7.387], [10.217, 4.032, 15.178], [2.257, 0.732, 8.772], [0.845, 7.918, 13.881], [7.966, 9.134, 10.397], [7.51, 6.721, 8.041], [4.508, 1.939, 8.175], [8.569, 0.456, 6.652], [8.084, -0.033, 14.115], [8.719, 7.209, 12.492], [5.689, 4.797, 7.567], [6.562, 7.396, 16.361], [2.621, 10.382, 6.258], [6.006, 6.187, 8.34], [9.541, 4.578, 6.662], [8.461, 1.982, 7.168], [2.138, 6.96, 13.666], [10.061, 7.099, 13.375], [8.987, 8.047, 11.138], [9.264, 9.726, 7.442], [4.242, 3.743, 12.302], [1.916, 9.222, 16.011], [1.624, 3.633, 7.268], [0.766, 9.388, 13.189], [0.994, 0.503, 13.039], [5.227, 0.574, 6.006], [5.751, 5.938, 9.931], [0.638, 4.596, 6.403], [8.261, 5.677, 12.154], [5.017, 7.252, 7.619], [9.001, 10.225, 18.552], [4.296, 9.931, 14.347], [9.304, 4.631, 8.296], [4.519, 5.859, 5.47], [5.155, 7.275, 5.992], [0.322, 10.137, 7.486], [5.604, 4.722, 12.398], [4.336, 10.095, 12.725], [6.736, 7.377, 5.608], [1.05, 0.016, 16.474], [4.384, 8.617, 5.571], [4.37, 9.854, 8.117], [7.496, 7.844, 13.369], [10.042, 1.062, 12.623], [8.453, 0.725, 12.71], [8.979, 3.137, 6.146], [2.79, 9.545, 14.678], [10.008, 3.449, 9.181], [2.112, 0.765, 11.883], [9.897, 3.528, 10.788], [3.322, 2.638, 22.822], [1.602, 6.153, 20.217], [8.565, 1.228, 22.337], [3.324, 1.266, 24.296], [1.575, 3.756, 22.52], [5.099, 4.772, 18.597], [-0.177, 2.642, 22.817], [8.82, 4.818, 18.55], [5.193, 0.906, 20.259], [-0.205, 5.047, 20.552], [5.07, 1.228, 22.336], [3.32, 6.526, 24.267], [1.106, 2.11, 18.534], [-0.262, 7.64, 20.721], [6.828, 7.474, 20.668], [1.577, 9.013, 22.508], [5.158, 6.245, 20.208], [6.856, 2.384, 20.611], [6.822, 4.087, 24.341], [6.898, 5.028, 20.22], [3.319, 4.084, 24.342], [-0.174, 7.896, 22.788], [5.07, 5.234, 23.906], [8.571, 3.753, 22.525], [10.028, 2.679, 16.117], [3.328, 9.322, 24.326], [8.575, -0.028, 23.914], [1.503, 1.938, 16.17], [5.07, 3.754, 22.53], [-0.176, 4.087, 24.335], [6.825, 7.893, 22.792], [3.346, 3.724, 18.639], [-0.178, 6.526, 24.26], [5.068, 6.481, 22.314], [3.004, 2.429, 20.454], [6.908, 3.573, 18.751], [5.08, 9.011, 22.511], [1.575, 6.486, 22.31], [8.684, 2.359, 18.758], [-0.08, -0.089, 20.639], [6.82, 1.268, 24.298], [-0.173, 9.324, 24.326], [-0.176, 1.267, 24.287], [8.507, 6.314, 20.23], [3.326, 7.894, 22.79], [6.82, 6.527, 24.269], [8.516, 0.862, 20.206], [6.816, -0.143, 20.303], [4.339, 3.791, 10.643], [3.038, 8.693, 16.997], [8.566, 6.483, 22.311], [6.829, 9.323, 24.332], [4.297, 2.171, 12.663], [3.417, 7.62, 20.66], [3.335, -0.088, 20.501], [1.574, 5.234, 23.899], [-0.106, 2.434, 20.697], [6.82, 2.64, 22.823], [8.787, 8.253, 15.871], [-0.117, 8.929, 19.156], [8.572, 5.234, 23.901], [1.387, 4.608, 18.689], [3.337, 5.106, 20.251], [5.077, -0.028, 23.915], [1.578, 1.23, 22.335], [2.813, 5.472, 14.794], [8.575, 9.011, 22.509], [1.578, -0.028, 23.912], [1.611, 10.07, 18.881], [3.319, 8.834, 18.966], [8.377, 6.481, 16.863], [1.538, 7.571, 18.848], [3.37, 2.256, 16.964], [-0.217, 3.643, 19.19], [4.756, -0.114, 18.364], [8.569, 3.803, 12.064], [6.838, 5.047, 17.016], [3.372, 5.122, 16.903], [9.673, 3.867, 13.662], [5.206, 1.132, 16.975], [6.667, 2.283, 16.949], [5.171, 6.045, 16.903], [9.58, 5.351, 15.817], [7.746, 2.209, 12.72], [8.619, 0.968, 16.709], [4.786, 7.28, 18.448], [5.086, 2.344, 18.802], [6.656, 10.246, 16.404], [7.242, 8.932, 15.131], [8.975, 7.4, 18.541], [5.357, 8.744, 14.474], [1.622, 0.984, 20.185], [1.36, 4.073, 15.322], [5.494, 7.828, 12.187], [4.697, 6.063, 15.061], [7.21, 3.771, 10.577], [4.618, 0.772, 15.183]]}, "run_times": ["melt and quench of 2 cells with the learned potential PET-MAD, 64 runs (169 atoms): 3,051 to 6,367 s each on 4 vCPUs (AMD EPYC).", "r²SCAN relaxation, 128 runs (169 atoms): 98 to 828 s each on 16 vCPUs (AMD EPYC, Intel Xeon).", "HSE06 single point, 3 runs (169 atoms): 492 to 898 s each on 16 vCPUs (AMD EPYC, Intel Xeon)."]}